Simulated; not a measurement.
{"formula": "C15H13FO2", "space_group": "P-1", "property": "orbital make-up of the electronic states", "method": {"name": "r²SCAN+rVV10, with Löwdin's projections of the states", "program": "our DFT code", "known_error": "In our tests on 61 crystals, our DFT code and VASP agreed within 0.05 eV on a centre and 1 point on a share nine times in ten, but another choice of orbitals often changes a share by 10 to 60% of itself, and typically moves a centre by 0.1 eV, or by 0.3 for an early metal's d and 0.7 for a metal's p."}, "notes": ["Our DFT code projects the states on free atoms' orbitals, made orthogonal by Löwdin's method, and our own script averages over energy, so counts and shares are approximate.", "A shell's centre is the mean energy of the middle 80% of its filled states, over all its element's atoms, and its marks are the means around their 10% and 90% points. Its count includes its share of the bonds, so a formally empty shell has one too.", "What a shell has below the lowest energy that is counted, as in the 2s bands of N, O and F, is left out, so its count can be short.", "Energies are from the valence-band top, and states are counted down to −12 eV. A shell may have gaps between its marks, so its centre is a mean and needn't be a level. Weight in a distant band can pull a mark far out, and the centre too.", "The shares of the highest filled and the lowest empty state are means over any states that are degenerate with them. Those within 0.3 eV can differ, since a flatter band nearby can outweigh that state.", "The rest of the states lies in shells that aren't named, such as most elements' outer s, or in no orbital, as between the atoms.", "The remaining notes are on the crystal's structure and ground state.", "In a crystal of molecules, the gap in r²SCAN+rVV10 was typically 35 to 45% narrower than by G₀W₀ in our tests."], "structure": {"cell": {"a": 5.566, "b": 9.446, "c": 10.866, "alpha": 91.41, "beta": 105.07, "gamma": 93.07}, "sites": [["C", "2i", 0.0166, 0.3196, 0.3157], ["C", "2i", 0.059, 0.4526, 0.2707], ["C", "2i", 0.0796, 0.4349, 0.7093], ["C", "2i", 0.164, 0.7006, 0.6168], ["C", "2i", 0.2022, 0.9749, 0.6434], ["C", "2i", 0.2249, 0.8393, 0.5682], ["C", "2i", 0.2289, 0.1132, 0.9266], ["C", "2i", 0.2604, 0.4546, 0.6426], ["C", "2i", 0.2486, 0.2269, 0.013], ["C", "2i", 0.3006, 0.5864, 0.5958], ["C", "2i", 0.3764, 0.6845, 0.0373], ["C", "2i", 0.3917, 0.9707, 0.774], ["C", "2i", 0.4075, 0.0999, 0.8587], ["C", "2i", 0.3979, 0.7968, 0.1253], ["C", "2i", 0.4489, 0.327, 0.033], ["H", "2i", 0.0468, 0.331, 0.7441], ["H", "2i", 0.0157, 0.9757, 0.6591], ["H", "2i", 0.1292, 0.2333, 0.3017], ["H", "2i", 0.0764, 0.0328, 0.9135], ["H", "2i", 0.1116, 0.2348, 0.0674], ["H", "2i", 0.2036, 0.4692, 0.2213], ["H", "2i", 0.2206, 0.6062, 0.022], ["H", "2i", 0.2614, 0.8067, 0.1796], ["H", "2i", 0.3662, 0.3658, 0.627], ["H", "2i", 0.3502, 0.8763, 0.8228], ["H", "2i", 0.3971, 0.0931, 0.5561], ["H", "2i", 0.4399, 0.6044, 0.5435], ["H", "2i", 0.4726, 0.4127, 0.104], ["O", "2i", 0.2398, 0.0971, 0.5797], ["O", "2i", 0.3165, 0.8466, 0.4778], ["F", "2i", 0.3742, 0.0463, 0.2503]], "relaxed_in": "r²SCAN+rVV10", "starting_structure": "a measured one from the Crystallography Open Database"}, "values": {"filled_shells": {"C 2p": {"electrons_per_atom": 2.8, "centre_eV": -4.53, "lower_mark_eV": -9.2, "upper_mark_eV": -0.7}, "H 1s": {"electrons_per_atom": 0.7, "centre_eV": -5.49, "lower_mark_eV": -9.6, "upper_mark_eV": -2.6}, "O 2p": {"electrons_per_atom": 4.7, "centre_eV": -3.44, "lower_mark_eV": -7.8, "upper_mark_eV": -0.5}, "F 2p": {"electrons_per_atom": 5.3, "centre_eV": -4.91, "lower_mark_eV": -8.1, "upper_mark_eV": -2.8}}, "shares_within_0.3_eV_of_the_valence_band_top_percent": {"C 2p": 54, "O 2p": 40, "H 1s": 1, "F 2p": 1, "the rest": 3}, "shares_within_0.3_eV_of_the_conduction_band_bottom_percent": {"C 2p": 75, "O 2p": 18, "H 1s": 2, "the rest": 4}, "shares_of_the_highest_filled_state_percent": {"C 2p": 68, "O 2p": 27, "H 1s": 2, "F 2p": 1, "the rest": 2}, "shares_of_the_lowest_empty_state_percent": {"C 2p": 76, "O 2p": 18, "H 1s": 2, "the rest": 4}}, "ground_state": {"method": "r²SCAN+rVV10", "program": "our DFT code", "energy_above_hull_meV_per_atom": 204, "magnetic_order": "none"}, "notes_on_the_results": {"notes": ["The remaining notes are on the crystal's structure and ground state.", "Its volume ends 8% smaller than in the measured structure from which it began. The calculation leaves out thermal and zero-point expansion."]}, "run_times": {"this_property": ["Our DFT code, r²SCAN+rVV10 single point with density of states (62 atoms, 45 k-points, 396-point k-mesh for the density of states): 2.4 min on 16 vCPUs (AMD EPYC)."]}}